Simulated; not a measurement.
{"film": "amorphous In–Ga–Zn oxide (In:Ga:Zn = 2:2:1)", "defect": "one added H", "method": "Plane-wave PAW DFT in VASP 6.6.1, with the potentials In_d, Ga_d_GW, Zn, O and H, at 450 eV, in a periodic amorphous cell of about 72 metal atoms, made self-consistent at the one k-point (¼, ¼, ¼). Each run begins with a rough one in PBEsol, which in a charged cell gives a BRMIX warning, as it starts from neutral atoms. Every run is a single point at a structure that r²SCAN relaxed in our DFT code, in a cell that a learned potential had quenched. A defect's structure is a minimum from a search about one site. It needn't be the lowest there, nor its charge the stable one. The cell has one defect for about 100 O, and a uniform background cancels any charge. Its O are matched to the perfect film's by the least movement, which also names any vacant site, and a distance from the defect is from the nearest of that site and its H. r²SCAN and LAK are meta-GGAs, and HSE06 is a screened hybrid. A quadrupole coupling, as NMR sees it, is C_Q = eQV_zz/h, where V_zz is the largest principal value in size of the electric field gradient at the nucleus, with the atoms at rest and no spin. η is that tensor's asymmetry, from 0 to 1, and near 1 the sign of C_Q means little. Q is 2.85783 for ²H, −25.58 for ¹⁷O, 772 for ¹¹⁵In, 107 for ⁷¹Ga and 122 for ⁶⁷Zn, in mb (Pyykkö, Mol. Phys. 116, 1328, 2018), the last good to 8%. The cores are frozen, so their polarisation is left out. The atoms described are any H, any hydroxyl's O, the nearest metal to any H on metal and, where electrons are trapped, the nearby metal or pair of metals whose spheres gain most s electrons in r²SCAN. Beside an H, those must also match the metals that hold the electrons in our DFT code. If that leaves no O or no metal, the most changed one is added, which is that within 4 Å whose 1s level the defect moves most, up or down. In, Ga and Zn count as bonded to O within 2.65, 2.35 and 2.5 Å, and to H within 2.45, 2.2 and 2.25, and H to O within 1.3.", "film's_making": "The film is modelled by 8 cubic, periodic and stoichiometric cells of 168 atoms, with no surface and no hydrogen of their own. A learned potential cooled each from a melt, at 10 K/ps from 1,900 to 700 K, at no pressure. r²SCAN relaxed the cells to zero pressure, though a cube keeps a shear stress of about 1 GPa, and aged them: it put a vacancy (neutral, and +2) or a proton at each O, or a hydride beside each metal atom, relaxed, undid that and relaxed again, and kept any form that was over 0.04 eV lower with no O–O or metal–metal bond. A wider search can still find lower ones. A sputtered or ALD film isn't made so, and its structure may differ.", "known_errors": "Against PySCF's r²SCAN with all electrons in 11 small molecules, the gradients at In, Ga and Zn were on average 10 to 12% too small with the usual potentials, and 2 to 4% with semicore ones, which free the next s and p shells. With either they were about 4% too small at O, and 3% too large at H. In four cells of amorphous InGaZnO₄, semicore potentials raised In's by 10%, Ga's by 9% and Zn's by 4%. No value here is corrected for that. In five defects' cells with the usual potentials, a cutoff of 600 eV or four k-points moved an element's in r²SCAN by under 1% on average. No larger cell was tried, and no second code has repeated a film.", "lab_check": "Against seven measured couplings of Zn, Ga and O in crystalline oxides and hydroxides, r²SCAN's median miss was 20%, which misses our bar of 15%, LAK's 20% and HSE06's 18%. r²SCAN's were 20 to 26% too small at three Ga, 43% at the one Zn, and up to 17% too large at three O. With semicore potentials, which we tried afterwards, its median miss was 18%. We found none at In or H, or in a film.", "series": "Quadrupole couplings: added H atoms in amorphous In–Ga–Zn oxide (In:Ga:Zn = 2:2:1)", "cell": {"name": "cell 6, site 84", "atoms_with_no_defect": "In28 Ga28 Zn14 O98", "side_Å": 13.03, "film's_density_g/cm³": 5.88}, "charge": "−1", "hydrogen_is": "a hydroxyl", "atoms_within_4_Å_of_the_defect_or_described_below,_by_their_numbers_in_this_cell,_xyz_in_Å": "H 168: 0.00 0.00 0.00; O 155: -0.93 -0.13 -0.24; O 84: 1.20 -1.17 1.15; Ga 54: -1.16 -1.97 -0.54; In 4: -1.98 1.63 -0.85; O 103: -0.09 2.68 -0.81; O 137: 0.33 1.32 2.53; Ga 42: 1.98 0.29 2.07; O 161: 0.43 -2.55 -1.27; In 26: -1.59 0.26 2.42; Ga 34: 1.86 -2.24 -0.18; O 162: 2.50 1.75 1.04; In 10: 0.68 2.97 1.13; O 95: -2.42 1.84 1.14; O 140: -1.54 -2.95 0.91; O 70: -2.55 -1.95 -1.73; Ga 36: -1.14 -2.26 2.62; O 93: -1.06 -0.17 -3.58; O 129: 2.03 -0.21 -3.13; O 72: 3.29 -1.59 -1.04", "about_this_form": ["Its H is bonded as at charge +1, and metals nearby trap the two further electrons. Except in Ga-rich films with no In, such forms nearly always lie over their site's form at +1 in HSE06, even with the Fermi level at the conduction edge."], "nuclei": [{"nucleus": "²H of atom 168", "is": "a hydroxyl's H", "neighbours_(and_how_many_O_each_metal_has)": "nearest O at 0.972 and 2.03 Å; its O has Ga at 1.88 Å (4 O), In at 2.13 Å (5 O)", "C_Q_MHz": {"r²SCAN": 0.278, "LAK": 0.277, "HSE06": 0.279}, "η": {"r²SCAN": 0.08, "LAK": 0.09, "HSE06": 0.09}}, {"nucleus": "¹⁷O of atom 155", "is": "a hydroxyl's O", "neighbours_(and_how_many_O_each_metal_has)": "Ga at 1.88 Å (4 O), In at 2.13 Å (5 O); H at 0.972 Å", "from_the_defect_Å": 0.97, "in_the_perfect_film": "Ga at 1.83 Å (4 O), In at 2.04 Å (5 O), In at 2.20 Å (6 O)", "moved_from_there_Å": 0.28, "in_the_perfect_film_in_r²SCAN": {"C_Q_MHz": 3.83, "η": 0.68}, "C_Q_MHz": {"r²SCAN": 6.68, "LAK": 6.53, "HSE06": 6.86}, "η": {"r²SCAN": 0.82, "LAK": 0.94, "HSE06": 0.77}}, {"nucleus": "¹¹⁵In of atom 26", "is": "a metal with a share of the trapped electrons", "neighbours": "O at 2.15, 2.19, 2.20 and 2.20 Å; nearest metal Ga at 2.57 Å", "from_the_defect_Å": 2.91, "in_the_perfect_film": "O at 2.12, 2.15, 2.18, 2.20, 2.26 and 2.34 Å; nearest metal Ga at 2.99 Å", "moved_from_there_Å": 0.45, "s_electrons_gained_in_r²SCAN": 0.13, "in_the_perfect_film_in_r²SCAN": {"C_Q_MHz": -137, "η": 0.7}, "C_Q_MHz": {"r²SCAN": 239, "LAK": 243, "HSE06": 255}, "η": {"r²SCAN": 0.75, "LAK": 0.84, "HSE06": 0.81}}, {"nucleus": "⁷¹Ga of atom 36", "is": "a metal with a share of the trapped electrons", "neighbours": "O at 1.87, 1.89 and 1.90 Å; nearest metal In at 2.57 Å", "from_the_defect_Å": 3.64, "in_the_perfect_film": "O at 1.81, 1.81, 1.88 and 1.89 Å; nearest metal In at 2.98 Å", "moved_from_there_Å": 0.55, "s_electrons_gained_in_r²SCAN": 0.12, "in_the_perfect_film_in_r²SCAN": {"C_Q_MHz": 16.0, "η": 0.86}, "C_Q_MHz": {"r²SCAN": -21.1, "LAK": -22.9, "HSE06": -22.1}, "η": {"r²SCAN": 0.47, "LAK": 0.44, "HSE06": 0.47}}], "other_atoms_within_4_Å": {"columns": "the atom (and its neighbours), its distance from the defect in Å, C_Q in MHz in the perfect film in r²SCAN, the same here in r²SCAN, LAK and HSE06, and η here in r²SCAN", "rows": ["O 84 (InGa2) 2.03 -2.48 -3.23 -3.06 -3.34 0.87", "Ga 54 (4 O) 2.34 -12.8 15.2 15.4 15.8 0.88", "In 4 (5 O) 2.70 -337 -297 -294 -313 0.76", "O 103 (In2Ga) 2.80 5.07 5.37 4.85 5.67 0.61", "O 137 (In3Ga) 2.87 2.88 2.37 2.25 2.52 0.22", "Ga 42 (5 O) 2.88 -20.3 -19.7 -19.8 -20.5 0.65", "O 161 (Ga2Zn) 2.89 5.78 5.90 5.42 6.11 0.35", "Ga 34 (4 O) 2.92 15.0 12.6 12.5 13.1 0.54", "O 162 (In2Ga) 3.22 2.84 -2.70 -2.45 -2.86 0.82", "In 10 (5 O) 3.25 171 145 143 153 0.91", "O 95 (In4) 3.25 2.24 3.44 3.26 3.60 0.15", "O 140 (InGa2, was In2Ga2) 3.44 -4.00 -3.65 -3.47 -3.83 0.88", "O 70 (InGa2Zn) 3.64 3.76 3.61 3.41 3.75 0.41", "O 93 (In2Ga) 3.73 4.44 4.53 4.21 4.72 0.51", "O 129 (InGaZn) 3.74 5.22 5.36 5.03 5.52 0.22", "O 72 (InGa2) 3.80 5.22 5.20 4.83 5.41 0.18"]}, "run_times": ["r²SCAN ground state, with core levels and field gradients, in VASP, 2 runs (168 to 169 atoms): 539 to 792 s each on 16 vCPUs (Intel Xeon).", "LAK ground state, with core levels and field gradients, in VASP (169 atoms): 1,111 s on 16 vCPUs (AMD EPYC).", "HSE06 ground state, with core levels and field gradients, in VASP (169 atoms): 3,259 s on 16 vCPUs (AMD EPYC)."]}